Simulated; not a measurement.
{"formula": "KBaHg6", "space_group": "P-6m2", "property": "electric field gradients and quadrupole couplings", "method": {"name": "r²SCAN", "program": "dft", "known_error": "These runs use's own PAW data, which differ from the ground state's."}, "notes": ["The gradients are for atoms at rest. Vzz is the tensor's principal value of largest size. A coupling is the size of eQVzz/h, for the isotope's tabulated quadrupole moment Q (Stone, IAEA, INDC(NDS)-0833, 2021). A site's number counts its element's sites in the structure's order.", "Spin–orbit coupling is left out, which can move the gradients at and beside Hg. In our tests it moved some heavy elements' by next to nothing, and Bi's in Bi₂Se₃ by over half."], "caution": "Some of these results are doubtful; see the notes after them.", "structure": {"cell": {"a": 7.228, "c": 5.311}, "sites": [["K", "1a", 0, 0, 0], ["Ba", "1d", "1/3", "2/3", 0.5], ["Hg", "3j", 0.5182, 0.4818, 0], ["Hg", "3k", 0.8183, 0.1817, 0.5]], "relaxed_in": "r²SCAN", "starting_structure": "a calculated one from the Open Quantum Materials Database"}, "values": {"sites": {"K": {"Vzz_1e21_V_per_m2": -0.27, "asymmetry": 0.0, "isotope": "39K", "quadrupole_coupling_size_MHz": 0.397, "highest_NQR_line_MHz": 0.198}, "Ba": {"Vzz_1e21_V_per_m2": -1.32, "asymmetry": 0.0, "isotope": "137Ba", "quadrupole_coupling_size_MHz": 7.52, "highest_NQR_line_MHz": 3.76}, "Hg1": {"Vzz_1e21_V_per_m2": -7.85, "asymmetry": 0.14, "Vzz_axis": "along c", "isotope": "201Hg", "quadrupole_coupling_size_MHz": 73.5, "highest_NQR_line_MHz": 36.9}, "Hg2": {"Vzz_1e21_V_per_m2": -5.98, "asymmetry": 0.97, "isotope": "201Hg", "quadrupole_coupling_size_MHz": 56.0, "highest_NQR_line_MHz": 32.1}}}, "ground_state": {"method": "r²SCAN", "program": "dft", "energy_above_hull_meV_per_atom": 17, "magnetic_order": "none"}, "notes_on_the_results": {"notes": ["At K and Ba, a coarser mesh of k-points may change the gradient by up to a quarter, or by 0.04 × 10²¹ V/m² where it is small.", "We haven't compared a gradient at Hg1 and Hg2 with measurement, so the known error doesn't cover it.", "Where the asymmetry is near 1, Vzz's sign and axis say little."]}, "run_times": {"this_property": ["r²SCAN single point with electric field gradients (8 atoms, 2,304 k-points): 2.4 min on 4 vCPUs (Intel Xeon).", "r²SCAN single point with electric field gradients on a coarser k-mesh as a check (8 atoms, 972 k-points): 54 s on 4 vCPUs (Intel Xeon).", "Together these used 13 vCPU-minutes."]}}